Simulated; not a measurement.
{"material": "amorphous Y₅₅Zr₂₅Al₂₀ oxide", "family": "amorphous high-κ oxides", "design": {"base": "Y", "second": "Zr", "second_percent": 25, "third": "Al", "third_percent": 20, "fourth": null, "fourth_percent": 0, "nitrogen": 0}, "nominal_atomic_percent": {"Al": 7.62, "O": 61.9, "Y": 20.95, "Zr": 9.52}, "method": "One cell of this glass, which learned potentials quenched from the melt and DFT then relaxed. One cell's values scatter about the glass's. Springs kept the hot anions from pairing. So fast a quench leaves more disorder than a real glass has, and the composition may really crystallise or unmix. VASP then calculated the cells in r²SCAN+rVV10 at one k-point, without spin. A cell counts as relaxed if no force is over 0.15 eV/Å. A learned potential proposes how the ions follow a strain or a field, and directions in which it slides are pinned. That can leave one cell's modulus a fifth too high. The moduli are Voigt's averages, an upper bound. Neighbours are counted within 1.32 times the cation's usual distance to its three nearest anions, and their means are over the cations. The mean bond length averages each kind of bond's median. The formation energy is from the elements' crystals and molecules, whose runs had their own cutoff and k-meshes, with no correction. The electrons' responses are plain r²SCAN's. The spectrum is of independent electrons on a finer mesh, with the empty bands raised by HSE06's shift. Tauc's line is fitted where α is 30,000 to 200,000 per cm, and no gap is given where it ends well below the cells' lowest transitions. The index is at 633 nm, from ε∞ in a finite field, with that spectrum's dispersion.", "check_against_measurements": {"summary": "Against measurements on dense films and bulk glasses of oxides and oxynitrides, this method's mean error, and its root-mean-square error in a change, were: density 1% low and 5% (45 cases); Young's modulus 18% low and 21% (29 cases); index 1% high and 3% (34 cases); dielectric constant κ 3% low and 37% (76 cases); Tauc gap 13% low and 23% (31 cases, and 1 with no value). Over amorphous materials of all sorts, they were 1% high and 2% for 50 bond lengths, and 1% high and 13% for 53 coordination numbers. No formation energy or thermal conductivity was compared.", "properties": {"density": {"bar": "met", "least_change_taken_as_resolved": "12%"}, "Young's modulus": {"bar": "missed, with an error in a change of 21% (23% among films), against a bar of 11% and 64% for predicting no change", "least_change_taken_as_resolved": "26%"}, "refractive index": {"bar": "missed, with an error in a change of 4.1% among films, against a bar of 3.5% and 19% for predicting no change", "least_change_taken_as_resolved": "7%"}, "dielectric constant κ": {"bar": "missed, with an error in a change of 37% (45% among films), against a bar of 15% and 90% for predicting no change", "least_change_taken_as_resolved": "57%"}, "Tauc gap": {"bar": "missed, with an error in a change of 23%, against a bar of 9% and 39% for predicting no change", "least_change_taken_as_resolved": "26%"}, "mean bond length": {"bar": "missed, with an error in a change of 2.7% among films, against a bar of 2% and 22% for predicting no change", "least_change_taken_as_resolved": "4%"}, "mean coordination number": {"bar": "missed, with an error in a change of 13% (15% among films), against a bar of 10% and 69% for predicting no change", "least_change_taken_as_resolved": "17%"}}}, "atoms_in_the_cell": {"Al": 7, "O": 62, "Y": 21, "Zr": 10}, "density_g_per_cm3": 5.08, "youngs_modulus_gpa": 142.728, "mean_coordination": 6.211, "mean_bond_length_angstrom": 2.193, "formation_energy_ev_per_atom": -3.709, "bulk_modulus_gpa": 127.283, "shear_modulus_gpa": 54.347, "failures": [], "structure_from_the_learned_potential": {"cubic_cell_side_angstrom": 10.923, "positions_angstrom": {"Al": [[4.156, 7.733, 2.368], [4.29, 6.236, 4.794], [6.331, 6.2, 6.451], [8.147, 3.78, 1.249], [0.083, 6.586, 5.144], [0.048, 6.99, 8.285], [0.219, 3.674, 1.412]], "O": [[9.401, 7.18, 4.75], [3.306, 9.208, 9.59], [5.814, 7.703, 1.753], [4.74, 1.963, 1.264], [10.838, 9.166, 5.553], [1.888, 3.52, 2.283], [2.923, 5.049, 8.014], [2.83, 8.991, 6.887], [0.657, 3.662, 8.039], [10.132, 5.806, 9.272], [3.172, 1.499, 9.449], [6.694, 10.41, 10.214], [6.711, 4.693, 1.806], [2.852, 5.291, 4.998], [4.246, 5.805, 2.871], [8.777, 7.626, 2.262], [7.632, 6.8, 7.598], [8.309, 4.653, 4.941], [5.886, 2.083, 6.948], [3.923, 7.956, 4.169], [5.55, 10.784, 4.56], [9.526, 4.442, 2.123], [9.577, 0.704, 10.365], [1.387, 7.224, 9.507], [10.025, 8.385, 8.002], [8.558, 3.134, 7.686], [7.521, 6.367, 10.596], [0.633, 5.404, 0.915], [6.245, 10.757, 1.933], [2.213, 0.852, 1.615], [4.364, 0.096, 7.212], [5.091, 6.972, 9.478], [7.671, 2.153, 1.782], [0.488, 10.661, 3.537], [4.682, 6.898, 6.501], [3.655, 2.259, 3.762], [3.265, 2.801, 6.57], [0.7, 2.308, 5.211], [6.776, 7.581, 5.207], [0.719, 0.189, 7.793], [0.401, 4.918, 4.68], [5.79, 5.201, 4.872], [3.103, 6.934, 1.028], [0.329, 8.62, 1.356], [6.111, 2.225, 9.63], [3.624, 4.131, 10.57], [0.816, 2.897, 10.793], [2.894, 0.159, 4.626], [0.742, 6.407, 6.785], [3.319, 9.264, 1.871], [6.178, 2.414, 4.46], [8.945, 8.748, 10.385], [0.988, 10.199, 10.243], [8.654, 10.016, 4.708], [8.951, 0.08, 7.701], [8.719, 1.875, 5.153], [8.757, 3.611, 10.538], [6.664, 9.361, 7.418], [9.015, 10.323, 2.198], [6.266, 4.645, 7.445], [10.735, 2.147, 2.411], [0.923, 7.449, 3.807]], "Y": [[4.221, 0.135, 2.643], [8.551, 8.536, 6.329], [6.746, 0.498, 8.184], [3.339, 7.266, 8.223], [5.146, 3.736, 3.111], [8.055, 4.985, 8.91], [7.497, 9.117, 1.182], [10.331, 0.412, 5.912], [9.903, 3.424, 4.13], [5.289, 5.948, 0.438], [5.083, 9.117, 5.922], [1.971, 5.673, 2.805], [10.842, 0.198, 1.215], [7.527, 0.643, 3.651], [9.826, 6.838, 0.452], [7.604, 6.287, 3.629], [10.075, 2.441, 9.117], [1.483, 4.878, 9.752], [6.92, 8.105, 9.232], [1.961, 9.14, 4.859], [4.508, 3.366, 8.363]], "Zr": [[1.653, 1.642, 3.532], [1.74, 4.196, 6.397], [4.471, 1.454, 5.552], [2.882, 2.318, 0.306], [10.053, 8.937, 3.467], [2.663, 10.651, 8.363], [2.087, 8.625, 0.28], [6.484, 1.268, 0.396], [10.144, 10.068, 9.153], [7.317, 3.302, 6.058]]}}, "structure_relaxed_by_dft": {"cubic_cell_side_angstrom": 10.898, "positions_angstrom": {"Al": [[4.156, 7.708, 2.363], [4.276, 6.224, 4.783], [6.308, 6.184, 6.439], [8.136, 3.788, 1.251], [0.055, 6.555, 5.116], [0.047, 6.953, 8.265], [0.24, 3.671, 1.395]], "O": [[9.361, 7.17, 4.74], [3.323, 9.214, 9.596], [5.829, 7.682, 1.779], [4.761, 1.972, 1.262], [10.797, 9.156, 5.558], [1.919, 3.504, 2.243], [2.917, 5.044, 7.99], [2.781, 8.989, 6.907], [0.668, 3.642, 8.011], [10.121, 5.759, 9.258], [3.15, 1.517, 9.437], [6.697, 10.391, 10.199], [6.714, 4.701, 1.825], [2.855, 5.255, 4.973], [4.249, 5.799, 2.858], [8.764, 7.618, 2.257], [7.617, 6.766, 7.572], [8.279, 4.65, 4.913], [5.872, 2.082, 6.941], [3.896, 7.935, 4.16], [5.542, 10.756, 4.555], [9.533, 4.461, 2.081], [9.521, 0.686, 10.338], [1.388, 7.202, 9.478], [9.987, 8.337, 7.997], [8.562, 3.106, 7.657], [7.529, 6.318, 10.588], [0.662, 5.402, 0.908], [6.247, 10.752, 1.921], [2.22, 0.835, 1.604], [4.348, 0.102, 7.217], [5.103, 6.946, 9.465], [7.681, 2.177, 1.831], [0.476, 10.663, 3.556], [4.656, 6.884, 6.489], [3.652, 2.236, 3.739], [3.248, 2.783, 6.557], [0.692, 2.322, 5.189], [6.738, 7.577, 5.198], [0.656, 0.275, 7.799], [0.395, 4.909, 4.612], [5.771, 5.196, 4.869], [3.113, 6.919, 1.006], [0.336, 8.653, 1.374], [6.099, 2.236, 9.618], [3.652, 4.142, 10.553], [0.815, 2.894, 10.757], [2.887, 0.149, 4.621], [0.707, 6.359, 6.753], [3.329, 9.238, 1.862], [6.154, 2.416, 4.459], [8.933, 8.712, 10.374], [0.988, 10.164, 10.175], [8.619, 9.988, 4.68], [8.875, 10.886, 7.64], [8.692, 1.875, 5.138], [8.708, 3.559, 10.512], [6.602, 9.309, 7.427], [8.996, 10.326, 2.183], [6.252, 4.628, 7.428], [10.727, 2.154, 2.39], [0.907, 7.436, 3.801]], "Y": [[4.226, 0.132, 2.629], [8.522, 8.532, 6.319], [6.687, 0.474, 8.166], [3.346, 7.254, 8.226], [5.137, 3.724, 3.104], [8.045, 4.945, 8.883], [7.487, 9.107, 1.181], [10.293, 0.423, 5.89], [9.858, 3.418, 4.092], [5.29, 5.914, 0.444], [5.056, 9.098, 5.91], [1.967, 5.656, 2.804], [10.818, 0.198, 1.201], [7.507, 0.644, 3.645], [9.796, 6.795, 0.46], [7.558, 6.3, 3.601], [10.089, 2.42, 9.089], [1.493, 4.866, 9.722], [6.937, 8.07, 9.218], [1.937, 9.118, 4.869], [4.495, 3.366, 8.349]], "Zr": [[1.651, 1.628, 3.527], [1.725, 4.174, 6.361], [4.452, 1.45, 5.547], [2.906, 2.337, 0.336], [10.028, 8.922, 3.451], [2.617, 10.647, 8.378], [2.096, 8.61, 0.287], [6.538, 1.282, 0.393], [10.096, 10.038, 9.113], [7.3, 3.288, 6.045]]}}, "run_times": ["melt and quench on the learned potential PET-MAD-S 1.6 (with VASP's single points, to correct its pressure), 6 runs (97 to 100 atoms): 4,149 to 9,472 s each on 4 vCPUs (AMD EPYC, Intel Xeon).", "r²SCAN+rVV10 relaxation in VASP, 6 runs (97 to 100 atoms): 246 to 527 s each on 16 vCPUs (AMD EPYC, Intel Xeon).", "r²SCAN response to a field in VASP, 4 runs (97 to 100 atoms): 1,371 to 2,476 s each on 16 vCPUs (AMD EPYC, Intel Xeon).", "r²SCAN+rVV10 force constants in VASP, 4 runs (97 to 100 atoms): 572 to 914 s each on 16 vCPUs (AMD EPYC, Intel Xeon).", "r²SCAN+rVV10 elastic constants in VASP, 6 runs (97 to 100 atoms): 597 to 1,065 s each on 16 vCPUs (AMD EPYC, Intel Xeon).", "HSE06 levels in VASP, 4 runs (97 to 100 atoms): 303 to 348 s each on 16 vCPUs (AMD EPYC).", "r²SCAN optical spectrum in VASP, 4 runs (97 to 100 atoms): 469 to 873 s each on 16 vCPUs (AMD EPYC, Intel Xeon)."]}